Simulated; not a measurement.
{"material": "amorphous Sr₀.₇Hf₀.₃O₁.₃ on monolayer MoS₂", "family": "amorphous insulators on monolayer channels", "design": {"channel": "MoS2", "host": "Sr", "guest": "Hf", "share": 0.3, "nitrogen": 0}, "what": "one periodic stack of amorphous Sr₀.₇Hf₀.₃O₁.₃ and monolayer MoS₂, with two interfaces", "formula": "Hf14Mo12Sr33H8O65S24", "method": "A stack is periodic, with one perfect trigonal prismatic sheet of 12 formula units between the two faces of a film of the insulator. The film was melted and quenched alone by the learned potential PET-MAD, with every mass set to 25 u, and four hydrogens on each face, which extra anions balance (two H₂O in an oxide). Restraints kept it within 21 Å, the anions apart, and each hydrogen on an anion near its face. That potential, with D3's dispersion, laid the sheet on the film and set the stack's height. Then r²SCAN+rVV10 relaxed its atoms for up to about eight steps at Γ, and r²SCAN at one other k-point lined up the sheet and the film's middle by the potentials at their atoms. The insulator's edges are medians over 6 cells of the glass alone, which PET-MAD quenched and r²SCAN relaxed. They are from PBE0 with 1/ε∞ of exact exchange, in one snapshot of PET-MAD's zero-point and 300 K vibrations. The sheet is cut from the 2H crystal, as r²SCAN+rVV10 relaxes that. Its edges are the free sheet's in HSE06, each moved as spin–orbit coupling moves r²SCAN's. The code is our DFT code, but for the crystal, the spin–orbit shifts and the glass's ε∞, which are VASP's.", "check_against_measurements": {"summary": "This method failed its check, against 20 barriers for holes by photoemission on MoS₂ and WS₂ of one or more layers. A change of insulator was 1.31 eV off (root mean square), where 0.5 was allowed and predicting no change gives 1.28. The values were 1.0 eV off, and the worst, one each of TiO₂ and ZnO, 2.5 eV. Three changes of channel on silica were 0.95 eV off, against 0.57. Six conduction edges by internal photoemission were from 0.4 eV too low to 1.4 eV too high. These figures are from before hydrogen was tethered to the anions in the melt. The channel's gap, which the barrier for electrons subtracts, is unchecked, as are the density, the permittivity and the bonds.", "properties": {}}, "caveats": ["The barriers rest on the dipoles of the film's faces, which the potential and the assumed amount of hydrogen set, and the standard errors leave that out. The potential feels no long-range field, and nothing keeps a film unpolarised. So a stack's barriers are for the film's middle, between faces whose own can differ by 2 eV. An insulator that is grown on a sheet may meet it quite differently, and its screening of the sheet's gap isn't included.", "A stack has a gap if r²SCAN gives it over 0.3 eV at its one k-point. The others are averaged in, and the mean is unsound if they are the majority.", "By our own rule, a cell is partly crystallised if its cations' strongest Bragg peak is over half a perfect crystal's. Glassy ones have 0.15 to 0.4 of it, and some lie between.", "The hybrid's gaps of these glasses can miss those of real films by about 2 eV either way. Silica's is 9.9 eV against a measured 8.9 (Afanas'ev and Stesmans, 2000).", "The quick quench leaves defects in some films, such as molecules of water, or silicon with under four anions."], "this_stack": {"electron_barrier_ev": null, "hole_barrier_ev": null, "r2scan_gap_at_one_k_point_ev": 0.195}, "mean_of_all_stacks": {"electron_barrier_ev": null, "hole_barrier_ev": null, "percent_with_a_gap": 25.0}, "partly_crystallised": false, "strongest_bragg_peak_of_the_cations": 0.247, "closest_pair_across_without_hydrogen": {"atoms": "S–O", "angstrom": 2.86}, "hydrogens_on_no_anion": 0, "quench_ps": 14.7, "structure_from_learned_potential": {"lattice_angstrom": [[11.0, 0.0, 0.0], [-5.5, 9.526, 0.0], [0.0, 0.0, 26.54]], "sites_fractional": [["Mo", 0.1614, 0.6499, 0.0516], ["S", 0.8281, 0.315, 0.9947], ["S", 0.8302, 0.3172, 0.1121], ["Mo", 0.3287, 0.9837, 0.0525], ["S", 0.9943, 0.6506, 0.994], ["S", 0.9969, 0.6506, 0.1112], ["Mo", 0.1635, 0.1504, 0.0531], ["S", 0.829, 0.8159, 0.995], ["S", 0.83, 0.817, 0.1122], ["Mo", 0.3294, 0.4831, 0.0529], ["S", 0.9976, 0.1512, 0.9953], ["S", 0.9972, 0.152, 0.1114], ["Mo", 0.4961, 0.817, 0.0527], ["S", 0.1622, 0.4827, 0.9935], ["S", 0.1601, 0.4831, 0.1099], ["Mo", 0.4964, 0.3181, 0.0531], ["S", 0.1613, 0.9833, 0.9941], ["S", 0.1623, 0.9838, 0.1113], ["Mo", 0.6641, 0.6504, 0.0535], ["S", 0.3297, 0.3165, 0.9944], ["S", 0.3295, 0.3175, 0.1117], ["Mo", 0.8294, 0.9831, 0.0536], ["S", 0.4974, 0.6504, 0.995], ["S", 0.4968, 0.6512, 0.1112], ["Mo", 0.6632, 0.1513, 0.0537], ["S", 0.33, 0.8174, 0.9935], ["S", 0.3278, 0.8143, 0.1099], ["Mo", 0.8289, 0.4826, 0.0531], ["S", 0.4974, 0.1523, 0.9951], ["S", 0.4958, 0.1517, 0.1113], ["Mo", 0.9952, 0.8169, 0.0531], ["S", 0.6627, 0.4841, 0.9946], ["S", 0.6628, 0.4835, 0.1119], ["Mo", 0.9942, 0.3161, 0.0525], ["S", 0.6626, 0.9849, 0.9951], ["S", 0.6613, 0.9835, 0.1119], ["Sr", 0.8078, 0.8748, 0.7197], ["O", 0.0515, 0.3661, 0.5869], ["Sr", 0.9797, 0.0737, 0.8244], ["Sr", 0.0607, 0.1942, 0.6441], ["Hf", 0.3871, 0.1442, 0.4689], ["O", 0.097, 0.3264, 0.844], ["Sr", 0.1647, 0.4508, 0.7356], ["Sr", 0.3158, 0.4991, 0.8747], ["Sr", 0.3365, 0.5939, 0.6167], ["Sr", 0.1206, 0.2053, 0.4427], ["O", 0.3061, 0.5022, 0.5193], ["Sr", 0.8501, 0.6268, 0.3538], ["O", 0.661, 0.2819, 0.7458], ["Sr", 0.1113, 0.5479, 0.3715], ["O", 0.5293, 0.7195, 0.8769], ["O", 0.6448, 0.2566, 0.2674], ["O", 0.3761, 0.2972, 0.424], ["O", 0.5331, 0.4717, 0.8469], ["Sr", 0.7791, 0.7452, 0.6067], ["Sr", 0.1379, 0.9461, 0.3557], ["Sr", 0.3809, 0.1898, 0.2335], ["O", 0.858, 0.1695, 0.2427], ["Sr", 0.4091, 0.7798, 0.7311], ["O", 0.7003, 0.8526, 0.7971], ["O", 0.5303, 0.2919, 0.5175], ["Sr", 0.4466, 0.7753, 0.4901], ["O", 0.2986, 0.584, 0.213], ["O", 0.2689, 0.3986, 0.6699], ["O", 0.5883, 0.5573, 0.4802], ["Sr", 0.1659, 0.9712, 0.7111], ["O", 0.3537, 0.9592, 0.2152], ["O", 0.429, 0.8104, 0.2992], ["Sr", 0.2141, 0.865, 0.8379], ["O", 0.3053, 0.4721, 0.3725], ["Sr", 0.7914, 0.5199, 0.5108], ["O", 0.5264, 0.5031, 0.5932], ["O", 0.4382, 0.9597, 0.6562], ["O", 0.5533, 0.8573, 0.5698], ["O", 0.0815, 0.7266, 0.3257], ["O", 0.5788, 0.5053, 0.3518], ["O", 0.8312, 0.3945, 0.3615], ["O", 0.8018, 0.2007, 0.8208], ["O", 0.8251, 0.424, 0.8847], ["O", 0.5162, 0.1235, 0.4253], ["Hf", 0.825, 0.2224, 0.7451], ["Sr", 0.5727, 0.2779, 0.353], ["O", 0.1092, 0.0842, 0.2386], ["Sr", 0.6045, 0.3016, 0.8372], ["Sr", 0.2051, 0.719, 0.2555], ["Hf", 0.618, 0.9466, 0.6364], ["Sr", 0.5119, 0.9144, 0.3788], ["O", 0.0892, 0.1666, 0.3522], ["O", 0.6607, 0.0423, 0.7144], ["Hf", 0.4406, 0.4216, 0.529], ["Sr", 0.8639, 0.5508, 0.7144], ["O", 0.8369, 0.9776, 0.8982], ["O", 0.3205, 0.3664, 0.2675], ["Hf", 0.1322, 0.7877, 0.4745], ["O", 0.9547, 0.4403, 0.7715], ["Hf", 0.4841, 0.5276, 0.4094], ["O", 0.4524, 0.0514, 0.873], ["O", 0.3428, 0.1564, 0.323], ["O", 0.2034, 0.6543, 0.6786], ["Hf", 0.8304, 0.2875, 0.2935], ["O", 0.2672, 0.2198, 0.5222], ["O", 0.8865, 0.8567, 0.3656], ["O", 0.4082, 0.1918, 0.6826], ["O", 0.0357, 0.4397, 0.285], ["O", 0.743, 0.1122, 0.3395], ["O", 0.9549, 0.6561, 0.4421], ["O", 0.0758, 0.9357, 0.792], ["O", 0.9877, 0.7964, 0.5369], ["Sr", 0.6394, 0.9723, 0.8613], ["Sr", 0.7913, 0.2227, 0.4252], ["Sr", 0.591, 0.9969, 0.2419], ["O", 0.6849, 0.8231, 0.2431], ["O", 0.965, 0.1557, 0.7356], ["Hf", 0.5874, 0.6394, 0.8039], ["Sr", 0.4888, 0.4396, 0.6876], ["O", 0.5422, 0.7244, 0.412], ["Sr", 0.7803, 0.0756, 0.5366], ["Hf", 0.1139, 0.011, 0.5395], ["O", 0.3985, 0.5836, 0.7789], ["O", 0.1677, 0.9912, 0.4501], ["Sr", 0.8847, 0.0061, 0.2993], ["Hf", 0.2806, 0.2953, 0.3353], ["O", 0.148, 0.0314, 0.6118], ["Sr", 0.1081, 0.3265, 0.2229], ["O", 0.9456, 0.7792, 0.6732], ["O", 0.6809, 0.6051, 0.7451], ["O", 0.6825, 0.1639, 0.6055], ["O", 0.6852, 0.9852, 0.4591], ["Hf", 0.9842, 0.4197, 0.8429], ["Sr", 0.7944, 0.8461, 0.4437], ["Hf", 0.0912, 0.4525, 0.5168], ["O", 0.8181, 0.9873, 0.6261], ["O", 0.3703, 0.9711, 0.7633], ["O", 0.0482, 0.3752, 0.4485], ["Sr", 0.4747, 0.6271, 0.2808], ["O", 0.2726, 0.7798, 0.4318], ["O", 0.2953, 0.9775, 0.5253], ["O", 0.8685, 0.353, 0.5245], ["O", 0.8435, 0.5197, 0.6087], ["O", 0.1474, 0.6096, 0.8524], ["O", 0.5646, 0.7611, 0.6691], ["O", 0.9044, 0.3388, 0.6787], ["Hf", 0.8589, 0.3493, 0.6071], ["Sr", 0.1017, 0.7418, 0.6144], ["Hf", 0.505, 0.1041, 0.7152], ["Sr", 0.4354, 0.1299, 0.5955], ["O", 0.9681, 0.0454, 0.5099], ["O", 0.1463, 0.6517, 0.5282], ["H", 0.0654, 0.0156, 0.2123], ["H", 0.3495, 0.6207, 0.1823], ["H", 0.7271, 0.8178, 0.2121], ["H", 0.3309, 0.9467, 0.18], ["H", 0.5968, 0.7284, 0.9018], ["H", 0.8442, 0.4992, 0.9075], ["H", 0.8736, 0.0155, 0.9307], ["H", 0.4456, 0.0624, 0.9088]]}, "structure_after_r2scan": {"lattice_angstrom": [[11.0, 0.0, 0.0], [-5.5, 9.526, 0.0], [0.0, 0.0, 26.54]], "sites_fractional": [["Mo", 0.1582, 0.6106, 0.0518], ["S", 0.8244, 0.2754, 0.9933], ["S", 0.826, 0.2773, 0.1117], ["Mo", 0.325, 0.9435, 0.0524], ["S", 0.9911, 0.6105, 0.9933], ["S", 0.9917, 0.6101, 0.1109], ["Mo", 0.1586, 0.1103, 0.053], ["S", 0.8246, 0.7781, 0.9935], ["S", 0.8251, 0.7764, 0.1116], ["Mo", 0.3247, 0.4431, 0.0529], ["S", 0.9924, 0.1087, 0.9944], ["S", 0.9918, 0.1107, 0.1119], ["Mo", 0.4912, 0.7766, 0.053], ["S", 0.1583, 0.443, 0.9932], ["S", 0.1566, 0.4432, 0.1104], ["Mo", 0.4925, 0.2787, 0.0525], ["S", 0.1586, 0.9441, 0.9935], ["S", 0.1574, 0.9427, 0.1112], ["Mo", 0.659, 0.6102, 0.0525], ["S", 0.3248, 0.2769, 0.9938], ["S", 0.3251, 0.2771, 0.112], ["Mo", 0.8248, 0.9435, 0.0531], ["S", 0.4912, 0.6094, 0.9942], ["S", 0.4924, 0.6095, 0.1114], ["Mo", 0.6595, 0.1103, 0.053], ["S", 0.3261, 0.7775, 0.9931], ["S", 0.3234, 0.7759, 0.1109], ["Mo", 0.8249, 0.4427, 0.0522], ["S", 0.493, 0.1113, 0.9945], ["S", 0.4929, 0.1121, 0.111], ["Mo", 0.9912, 0.777, 0.0523], ["S", 0.6585, 0.444, 0.9933], ["S", 0.6596, 0.4442, 0.1115], ["Mo", 0.9909, 0.2757, 0.0522], ["S", 0.658, 0.9426, 0.9944], ["S", 0.6577, 0.9433, 0.1123], ["Sr", 0.8065, 0.8876, 0.7207], ["O", 0.0562, 0.3767, 0.5864], ["Sr", 0.9745, 0.0836, 0.8271], ["Sr", 0.0635, 0.2065, 0.6438], ["Hf", 0.3871, 0.154, 0.468], ["O", 0.0887, 0.3338, 0.8527], ["Sr", 0.1672, 0.4639, 0.7334], ["Sr", 0.3131, 0.5229, 0.8725], ["Sr", 0.3433, 0.6057, 0.6155], ["Sr", 0.1151, 0.2095, 0.4424], ["O", 0.3077, 0.5132, 0.5185], ["Sr", 0.8505, 0.6354, 0.3551], ["O", 0.6674, 0.2982, 0.7422], ["Sr", 0.112, 0.5549, 0.3727], ["O", 0.5268, 0.743, 0.8811], ["O", 0.6437, 0.2618, 0.2663], ["O", 0.373, 0.303, 0.4198], ["O", 0.5377, 0.4926, 0.851], ["Sr", 0.793, 0.7656, 0.6066], ["Sr", 0.1401, 0.9505, 0.3584], ["Sr", 0.3788, 0.1884, 0.2353], ["O", 0.858, 0.1757, 0.2413], ["Sr", 0.4073, 0.7923, 0.7295], ["O", 0.717, 0.8646, 0.8024], ["O", 0.53, 0.3011, 0.5162], ["Sr", 0.4466, 0.7915, 0.4907], ["O", 0.2982, 0.5855, 0.2099], ["O", 0.2756, 0.4108, 0.6696], ["O", 0.5885, 0.5643, 0.4784], ["Sr", 0.1668, 0.9973, 0.714], ["O", 0.355, 0.958, 0.2127], ["O", 0.4291, 0.816, 0.2984], ["Sr", 0.2178, 0.8797, 0.8378], ["O", 0.3061, 0.4819, 0.37], ["Sr", 0.7928, 0.533, 0.5128], ["O", 0.5301, 0.5153, 0.5916], ["O", 0.4415, 0.9724, 0.6562], ["O", 0.558, 0.8714, 0.5701], ["O", 0.0817, 0.7327, 0.3254], ["O", 0.5813, 0.5183, 0.3518], ["O", 0.8302, 0.401, 0.3595], ["O", 0.7992, 0.2164, 0.82], ["O", 0.82, 0.4311, 0.887], ["O", 0.5157, 0.1331, 0.424], ["Hf", 0.8293, 0.2359, 0.7442], ["Sr", 0.5725, 0.2887, 0.3524], ["O", 0.1105, 0.0907, 0.2333], ["Sr", 0.6064, 0.3225, 0.8334], ["Sr", 0.2056, 0.7208, 0.2563], ["Hf", 0.6216, 0.9587, 0.6368], ["Sr", 0.5108, 0.9231, 0.3786], ["O", 0.0895, 0.1759, 0.3501], ["O", 0.6636, 0.0522, 0.7162], ["Hf", 0.442, 0.4325, 0.528], ["Sr", 0.8687, 0.5642, 0.7146], ["O", 0.8279, 0.0345, 0.9042], ["O", 0.3263, 0.3702, 0.2681], ["Hf", 0.1327, 0.7972, 0.4753], ["O", 0.9609, 0.4531, 0.7724], ["Hf", 0.483, 0.5379, 0.4089], ["O", 0.4536, 0.0753, 0.8713], ["O", 0.3409, 0.1572, 0.3229], ["O", 0.2067, 0.6626, 0.6774], ["Hf", 0.8295, 0.2945, 0.2928], ["O", 0.2678, 0.2306, 0.5201], ["O", 0.8892, 0.8666, 0.3672], ["O", 0.4081, 0.2024, 0.6832], ["O", 0.036, 0.4481, 0.2834], ["O", 0.7419, 0.1183, 0.3379], ["O", 0.9557, 0.663, 0.4429], ["O", 0.0824, 0.9553, 0.7963], ["O", 0.9893, 0.8065, 0.538], ["Sr", 0.6284, 0.9884, 0.8536], ["Sr", 0.7891, 0.2323, 0.4252], ["Sr", 0.5915, 0.0015, 0.2432], ["O", 0.6822, 0.8268, 0.2424], ["O", 0.9679, 0.1649, 0.7378], ["Hf", 0.5901, 0.6532, 0.8054], ["Sr", 0.4972, 0.4522, 0.6851], ["O", 0.5397, 0.7337, 0.4122], ["Sr", 0.7833, 0.089, 0.5369], ["Hf", 0.1168, 0.0221, 0.5391], ["O", 0.4004, 0.6052, 0.7821], ["O", 0.1656, 0.9996, 0.4512], ["Sr", 0.8836, 0.011, 0.3005], ["Hf", 0.2829, 0.3005, 0.3367], ["O", 0.152, 0.0429, 0.6115], ["Sr", 0.1112, 0.3302, 0.2256], ["O", 0.9506, 0.7969, 0.6763], ["O", 0.6779, 0.6109, 0.7479], ["O", 0.688, 0.1786, 0.608], ["O", 0.6854, 0.9966, 0.4594], ["Hf", 0.9798, 0.4285, 0.8447], ["Sr", 0.7911, 0.8524, 0.4456], ["Hf", 0.0935, 0.4641, 0.5169], ["O", 0.8213, 0.0, 0.6272], ["O", 0.3752, 0.9865, 0.7638], ["O", 0.0469, 0.3828, 0.449], ["Sr", 0.4749, 0.6304, 0.2828], ["O", 0.2707, 0.7909, 0.4307], ["O", 0.2984, 0.988, 0.5248], ["O", 0.871, 0.3672, 0.5263], ["O", 0.8504, 0.5339, 0.6118], ["O", 0.1423, 0.6185, 0.8564], ["O", 0.5667, 0.7734, 0.67], ["O", 0.9172, 0.3511, 0.6789], ["Hf", 0.8654, 0.3636, 0.6079], ["Sr", 0.1098, 0.7598, 0.6159], ["Hf", 0.5085, 0.1167, 0.7145], ["Sr", 0.4377, 0.1415, 0.5953], ["O", 0.9668, 0.0519, 0.5106], ["O", 0.1511, 0.6642, 0.5287], ["H", 0.0602, 0.0177, 0.2088], ["H", 0.3645, 0.6354, 0.1836], ["H", 0.7313, 0.8231, 0.213], ["H", 0.3228, 0.9403, 0.1785], ["H", 0.6009, 0.7608, 0.9045], ["H", 0.841, 0.5137, 0.906], ["H", 0.8642, 0.1277, 0.9186], ["H", 0.452, 0.0881, 0.9071]]}, "definitions": "The barrier for holes is the channel's valence edge less the insulator's, and that for electrons is the insulator's conduction edge less the channel's. By our own rule, the glass's valence edge passes over one filled level for every 20 anions, which in oxides usually puts it 0.2 to 0.7 eV under the highest, and with nitrogen can put it further. Its conduction edge passes over up to as many empty levels that are spread over fewer than ten atoms.", "notes_on_the_results": {"why_null": "Most of this design's stacks have no gap, so charge can cross their interfaces and pin the line-up. The mean barriers are left null, as are those of each stack with no gap."}, "run_times": ["r²SCAN and HSE06 on the channel in our DFT code, 2 runs (3 to 12 atoms): 8 to 30 s each on 16 vCPUs (AMD EPYC, Intel Xeon).", "melt, quench and vibrations of the glass with PET-MAD, 6 runs (99 atoms): 1,727 to 2,499 s each on 4 vCPUs (AMD EPYC).", "r²SCAN relaxation of the glass in our DFT code, 6 runs (99 atoms): 224 to 1,028 s each on 16 vCPUs (AMD EPYC, Intel Xeon).", "levels of the glass in our DFT code, once with HSE06 and twice with dielectric-dependent PBE0, 6 runs (99 atoms): 492 to 1,170 s each on 16 vCPUs (AMD EPYC, Intel Xeon).", "melt and quench of the film with PET-MAD, 16 runs (120 atoms): 1,386 to 1,909 s each on 4 vCPUs (AMD EPYC).", "relaxation of the sheet on the film with PET-MAD and D3, 16 runs (156 atoms): 379 to 689 s each on 4 vCPUs (AMD EPYC).", "r²SCAN+rVV10 relaxation of the stack in our DFT code, 16 runs (156 atoms): 99 to 565 s each on 16 vCPUs (AMD EPYC, Intel Xeon)."]}